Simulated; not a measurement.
{"formula": "Be2SnGeAs4", "space_group": "I-4", "property": "point defect", "of": {"defect": "Al on Ge's site"}, "method": {"name": "r²SCAN supercell at one k-point, searched from several starting structures in PBEsol, corrected for its size, and set against HSE06's band edges", "program": "VASP 6.6.1, with our DFT code for the band edges and the permittivity, and pydefect 0.10.1 for the correction", "known_error": "Twenty-four acceptors' levels were 0.26 eV from measured ones on average, and mostly too deep; formation energies were 0.5 eV off for Schottky and Frenkel pairs, nearly all in halides, and a like calculation of neutral oxygen vacancies was 0.8 eV off."}, "notes": ["Charges from +1 to −1 were calculated, in a supercell of 48 atoms whose images lie 10.3 Å apart. There, at one mean-value k-point, away from Γ, VASP relaxed six defect structures with PBEsol, and then, with r²SCAN, the best at each charge that the defect held. A relaxation stops, often at its first step in the second functional, once it is predicted to gain under 4 meV more in the first or 8 meV in the second, and that gain is counted. One that runs out of steps may have up to 50 meV left. The size correction (after Kumagai and Oba) uses a static permittivity of 12.8 to 12.9 by axis.", "Only the nearest neighbours are listed, so longer bonds may be left out.", "The remaining notes are on the crystal's structure and ground state.", "With spin–orbit coupling a gap in r²SCAN is usually too narrow, so it needn't be nearer the real one than the gap without."], "structure": {"cell": {"a": 5.509, "c": 11.079}, "sites": [["Be", "2a", 0, 0, 0], ["Be", "2c", 0, 0.5, 0.25], ["Sn", "2b", 0, 0, 0.5], ["Ge", "2d", 0, 0.5, 0.75], ["As", "8g", 0.21, 0.2363, 0.1298]], "relaxed_in": "r²SCAN", "starting_structure": "a calculated one from the Open Quantum Materials Database"}, "values": {"host_band_gap_eV": 1.3, "stable_charges": [0, -1], "transition_levels": [{"charges": "0/-1", "above_valence_band_eV": 0.03, "below_conduction_band_eV": 1.28, "kind": "shallow acceptor"}], "formation_energy_with_fermi_level_at_valence_band_top_eV": {"0": 0.35, "-1": 0.38}, "formation_energy_with_fermi_level_in_mid_gap_eV": -0.28, "growth_for_these_energies": {"favours_the_defect": "most", "chemical_potentials_from_elements_at_0_K_eV": {"Al": -0.94, "Ge": -0.26}, "in_equilibrium_with": ["the phases into which the crystal would decompose, in its place", "solid BeSnAs₂ from the Materials Project", "solid AlAs from the Materials Project", "solid Be₃As₂ from our own calculations", "solid BeAs₂ (structure by analogy)"]}}, "ground_state": {"method": "r²SCAN", "program": "our DFT code", "energy_above_hull_meV_per_atom": 11, "magnetic_order": "none"}, "notes_on_the_results": {"notes": ["Aligned by the mean electrostatic potential, HSE06's valence-band top lies 0.19 eV below r²SCAN's, and its conduction-band bottom 0.17 eV above r²SCAN's, whose gap is 0.94 eV with the supercell's settings. These values leave out spin–orbit coupling, which narrows the ground state's gap by 0.10 eV. Unless it is said below, a deep level stays put while those edges move, so its depth changes by that edge's shift.", "The level (0/−1) is shallow: no deeper state of its hole was found by a search that began in PBEsol, and a hydrogen-like model with a calculated band mass of 0.36 free-electron masses binds it by roughly 0.029 eV.", "At a charge of −1, it has 4 As at 2.45 Å, where Ge had 4 As at 2.45 Å.", "These energies put the crystal 11 meV per atom above its competing phases of other formulas, which is within the functional's error, so it is taken as level with them, which narrows the chemical potentials' range or fixes them.", "With the Fermi level less than 0.93 eV below the conduction-band bottom its energy is below zero, so it would form until it had pushed the Fermi level back.", "The remaining notes are on the crystal's structure and ground state.", "At its size, the gap in r²SCAN is typically 20 to 40% too narrow, by our tests, and can be under half the real one."]}, "run_times": {"this_property": ["Our DFT code, r²SCAN single point (8 atoms, 4×4×4 k-mesh): 7 s on 4 vCPUs (AMD EPYC).", "Our DFT code, HSE06 single point with band energies (8 atoms, 5×5×5 k-mesh, bands at 2 k-points): 60 s on 16 vCPUs (AMD EPYC).", "Our DFT code, r²SCAN single point with band energies (8 atoms, 128 k-points, bands at 4 k-points): 23 s on 4 vCPUs (Intel Xeon).", "Our DFT code, r²SCAN DFPT Γ-point phonons, permittivity and Born charges with their ground state (8 atoms, 128 k-points, 432-point k-mesh for the density and further k-points of its own for the field's response): 59 s on 16 vCPUs (AMD EPYC).", "pydefect, finite-size charge corrections, 5 runs: 2 to 3 s each on 4 vCPUs (AMD EPYC), summing to 11 s.", "Its runs, timed or not, include those on the perfect crystal, and any on an element, but not those behind its hull of competing phases."]}}